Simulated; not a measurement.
{"formula": "CsCuHfSe2S", "space_group": "Cmcm", "property": "electric field gradients and quadrupole couplings", "method": {"name": "r²SCAN+rVV10", "program": "dft", "known_error": "In our tests on 74 crystals, 83 quadrupole couplings of various elements lay typically 10% from the measured ones, and within 25% four times in five, though small ones can be far off."}, "notes": ["The gradients are for atoms at rest. Vzz is the tensor's principal value of largest size. A coupling is the size of eQVzz/h, for the isotope's tabulated quadrupole moment Q (Stone, IAEA, INDC(NDS)-0833, 2021).", "Spin–orbit coupling is left out, which can move the gradients at and beside Hf. In our tests it moved some heavy elements' by next to nothing, and Bi's in Bi₂Se₃ by over half.", "The remaining notes are on the crystal's structure and ground state.", "r²SCAN+rVV10 puts Cu's and Ag's filled d levels too high, so such a compound's gap is typically 0.6 to 1.1 eV too narrow, and can close."], "caution": "Some of these results are doubtful; see the notes after them.", "values": {"sites": {"Cs": {"Vzz_1e21_V_per_m2": 9.67, "asymmetry": 0.41, "isotope": "133Cs", "quadrupole_coupling_size_MHz": 0.802, "highest_NQR_line_MHz": 0.169}, "Cu": {"Vzz_1e21_V_per_m2": 2.09, "asymmetry": 0.58, "Vzz_axis": "along c", "isotope": "63Cu", "quadrupole_coupling_size_MHz": 11.1, "highest_NQR_line_MHz": 5.85}, "Hf": {"Vzz_1e21_V_per_m2": -4.04, "asymmetry": 0.88, "isotope": "177Hf", "quadrupole_coupling_size_MHz": 329, "highest_NQR_line_MHz": 64.7}, "Se": {"Vzz_1e21_V_per_m2": 5.29, "asymmetry": 0.64}, "S": {"Vzz_1e21_V_per_m2": -2.3, "asymmetry": 0.83, "isotope": "33S", "quadrupole_coupling_size_MHz": 3.87, "highest_NQR_line_MHz": 2.15}}}, "structure": {"cell": {"a": 3.836, "b": 15.682, "c": 9.915}, "sites": [["Cs", "4c", 0, 0.2624, 0.25], ["Cu", "4c", 0, 0.5329, 0.25], ["Hf", "4a", 0, 0, 0], ["Se", "8f", 0, 0.3837, 0.5473], ["S", "4c", 0, 0.9501, 0.25]], "relaxed_in": "r²SCAN+rVV10", "starting_structure": "a calculated one from the Open Quantum Materials Database"}, "ground_state": {"method": "r²SCAN+rVV10", "program": "dft", "energy_above_hull_meV_per_atom": 0, "magnetic_order": "none"}, "notes_on_the_results": {"notes": ["By Löwdin's projections, Cu's d orbitals hold 9.74 electrons, and dxy + dx²−y² − (dxz + dyz)/2 − dz² is +0.05, with z along the axis of Vzz. These counts move charge from anions to cations, so they compare only between sites with like neighbours, and to about 0.03 electron. A positive imbalance makes Vzz more positive, but uneven p orbitals, which aren't counted, often outweigh it.", "Where the asymmetry is near 1, Vzz's sign and axis say little."]}, "run_times": {"this_property": ["r²SCAN+rVV10 single point with electric field gradients (12 atoms, 144 k-points): 41 s on 4 vCPUs (Intel Xeon).", "r²SCAN+rVV10 single point (12 atoms, 144 k-points): 93 s on 4 vCPUs (Intel Xeon).", "Together these used 8.9 vCPU-minutes."]}}